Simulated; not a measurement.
{"formula": "HfGaSn", "space_group": "Cmcm", "property": "optical response and colour of a metal", "method": {"name": "r²SCAN", "program": "dft", "known_error": "In our tests on 21 metals, its reflectance near 633 nm missed the measured one by 4 percentage points in the median, but by 19 to 28 in copper, TiN and AuAl₂, and in an earlier test by 38 in VN."}, "notes": ["The spectrum is that of independent particles, without local fields or spin–orbit coupling. The free electrons' damping isn't calculated, but taken as 0.1 eV. The transitions between bands are smeared by 0.1 eV, and their lifetimes, which would smooth peaks and dips, are left out.", "A reflectance is a flat surface's at normal incidence, and the colour is that of its mirror reflection in daylight. They and ε are means over polarisations. The film is free-standing and has that mean ε, and the sunlight is AM1.5G. The sphere is far smaller than the wavelength, and a value for a range is a mean over photon energy.", "The lowest plasmon is taken as the first energy at which ε₁ rises through zero with an ε₂ under 2, or under 5 if that zero is sharp. The strongest peak of energy loss can lie far higher. Over 8 eV ε₁ often grazes zero, so the plasmon can be many eV wide, and another zero could have counted. Its energy hasn't been tested against measurement.", "The remaining notes are on the crystal's structure and ground state.", "r²SCAN puts grey tin, the reference for Sn, about 0.1 eV per atom too far below white tin, the metal (against the real difference in Mehl et al., arXiv:2010.07168). So a metal's formation energy can be about 0.1 eV too high for each Sn atom, as our fit to measured intermetallics also finds, with a wide scatter. That changes its energy above the hull only where elemental Sn is a competing phase."], "structure": {"cell": {"a": 4.105, "b": 14.692, "c": 4}, "sites": [["Hf", "4c", 0, 0.0913, 0.25], ["Ga", "4c", 0, 0.4451, 0.25], ["Sn", "4c", 0, 0.7519, 0.25]], "relaxed_in": "r²SCAN", "starting_structure": "a calculated one from the Alexandria database"}, "values": {"unscreened_plasma_energy_of_free_electrons_eV": 4.96, "least_unscreened_plasma_energy_over_polarisations_eV": 4.27, "polarisation_of_plasmon_and_onset": "along c", "lowest_plasmon_eV": 14.7, "interband_onset_eV": null, "reflectance_percent": {"450 nm": 54, "550 nm": 57, "633 nm": 57, "650 nm": 56}, "permittivity_at_633_nm": {"ε1": 6.7, "ε2": 30}, "interband_ε2": {"0.5 eV": 28, "0.75 eV": 19, "1 eV": 21, "1.25 eV": 26, "1.5 eV": 23, "2 eV": 30, "3 eV": 18, "5 eV": 12}, "colour_CIELAB": {"L*": 80, "a*": -1, "b*": 2, "C*": 2}, "sunlight_absorbed_by_an_opaque_piece_percent": 43, "daylight_through_a_10_nm_film_percent": 16, "width_of_hyperbolic_range_eV": 0.0, "absorption_of_a_small_sphere_in_water_um2_per_um3": {"400 to 700 nm": 11, "700 to 1350 nm": 4.6}, "mean_interband_ε2_from_800_to_2500_nm": 23}, "ground_state": {"method": "r²SCAN", "program": "dft", "energy_above_hull_meV_per_atom": 72, "magnetic_order": "none"}, "notes_on_the_results": {"notes": ["The free electrons' plasma energy is 4.96 eV (4.7 along a, 4.3 along b and 5.8 along c). The plasmon is given for light polarised along c, where the crystal conducts best. That polarisation's ε₁ first rises through zero at 1.07 eV, but with an ε₂ of 28 that is too damped to count as a plasmon. The lowest zero that is sharp, or has little loss, is the plasmon at 14.70 eV.", "Up to 8 eV, the mean ε₂ of the transitions between bands has a local peak of 30 at 2.0 eV. For light polarised along c, the ε₂ of the transitions between bands is already over 1 at 0.3 eV, the lowest energy that is looked at, so no onset is given. A clear window, in which it stays under 1 just above the plasmon, is looked for only where the plasmon lies under 5 eV.", "At 633 nm, depending on the polarisation, it reflects 58% along a, 61% along b and 52% along c, a contrast of 8 points by the unrounded values.", "The absorption of a small sphere of it in water has no strong, clear peak between 0.5 and 5 eV, but rises to 43 μm² per μm³ by 5 eV. The sphere's plasmon needs ε₁ near −3.5 and a small ε₂.", "From 2.74 eV to 3.57 eV, ε₁ is negative for one polarisation and positive for another, and that is the widest of several such stretches. But to count as hyperbolic it has to be larger in size than ε₂ in both, and no such range is 0.05 eV wide. Within that stretch it comes nearest at 3.01 eV, where ε is −0.04 + 21i along a, −1.5 + 16i along b and 1.5 + 17i along c."]}, "run_times": {"this_property": ["r²SCAN single point with independent-particle optics (6 atoms, 512 k-points, 256-point k-mesh for the optics, 100 bands, k·p interpolation between the k-points): 73 s on 4 vCPUs (AMD EPYC)."]}}